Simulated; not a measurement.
{"formula": "MgAu2F8", "space_group": "C2/m", "property": "surface energy and band edges", "of": {"face": "(1 1 0)", "termination": "F, with AuF at 0.44 Å beneath it as cut"}, "method": {"name": "r²SCAN+rVV10 on a slab, with HSE06 for the band edges that are marked so", "program": "dft", "known_error": "In our tests on ten faces, ionisation energies were on average 0.4 eV off in HSE06 and 0.8 in r²SCAN, and up to 1.1 and 1.7 too low (MgO), and seven faces' affinities 0.3 and 0.4 eV off on average, and up to 0.9 and 1.2; the surface energy is untested."}, "notes": ["The band edges are the crystal's own, and leave out the face's states in the gap.", "Layers, chains or molecules can stay where the learned potential left them, with forces under the limit, so the outer atoms' moves are unsure.", "The cut breaks 14.0 Au–F (1.91 to 1.94 Å) bonds per nm², for the two new faces together.", "The slab is bare and stoichiometric. A learned potential (PET-OMat) chose its cut and starting positions, from which r²SCAN+rVV10 relaxed it, with its middle held. A reconstruction may have been missed.", "The values leave out spin–orbit coupling.", "The remaining notes are on the crystal's structure and ground state.", "In our tests on compounds of Rh, Ir, Pd, Pt or Au with oxygen or a halogen, the gap in r²SCAN+rVV10 was typically 30 to 50% narrower than HSE06's, which may itself be too wide."], "caution": "Some of these results are doubtful; see the notes after them.", "values": {"surface_energy_J_per_m2": 0.49, "ionisation_energy_eV": 9.47, "electron_affinity_eV": 7.38, "ionisation_energy_hse06_eV": 10.58, "electron_affinity_hse06_eV": 6.9, "gap_at_face_eV": 1.87, "filled_surface_states_above_valence_top_eV": 0.22, "tensile_surface_stress_averaged_over_directions_N_per_m": -0.3, "outer_atoms_move_out_from_slab_middle_A": {"F": 0.42}}, "structure": {"cell": {"a": 8.841, "b": 6.432, "c": 5.321, "beta": 102.71}, "sites": [["Mg", "2a", 0, 0, 0], ["Au", "4i", 0.3515, 0, 0.7438], ["F", "4i", 0.1317, 0, 0.7485], ["F", "4i", 0.4323, 0, 0.2565], ["F", "8j", 0.1427, 0.1983, 0.2373]], "relaxed_in": "r²SCAN+rVV10", "starting_structure": "a calculated one from the Alexandria database", "slab": {"atoms": 44, "thickness_A": 20.6, "surface_cell": {"a": 5.47, "b": 5.32, "gamma": 100.2}}}, "ground_state": {"method": "r²SCAN+rVV10", "program": "dft", "energy_above_hull_meV_per_atom": 21, "magnetic_order": "none"}, "notes_on_the_results": {"notes": ["Relaxing forms new Au–F bonds of 1.89 Å in place of severed ones.", "It moves Au atoms by up to 1.5 Å, so the values are of a face that has rearranged, and may no longer end as it was cut.", "The remaining notes are on the crystal's structure and ground state.", "The crystal lies 21 meV per atom above another structure of this formula, a measured one (COD 1510402) in space group P2_1/c."]}, "run_times": {"this_property": ["The learned potential PET-OMat, first guess at the structure, which DFT may not use (11 atoms): 13 s on 4 vCPUs (Intel Xeon).", "The learned potential PET-OMat, screening and relaxations of candidate slabs, 3 runs (at most 128 atoms): from 2.1 min (1 face) to 8.8 min (13 faces) on 16 vCPUs (AMD EPYC), summing to 13 min.", "r²SCAN+rVV10 relaxation in a fixed cell, 8 runs (cell with vacuum): from 8 s (33 atoms, 9 k-points, 5 steps) to 85 s (44 atoms, 12 k-points, 9 steps) on 16 vCPUs, summing to 3.5 min.", "r²SCAN+rVV10 single point, 10 runs (cell with vacuum): from 10 s (33 atoms, 6 k-points) to 30 s (33 atoms, 16 k-points) on 16 vCPUs, summing to 2.8 min.", "r²SCAN+rVV10 single point, 4 runs: from 16 s (11 atoms, 80 k-points) to 37 s (33 atoms, 9 k-points, cell with vacuum) on 4 vCPUs (Intel Xeon), summing to 93 s.", "r²SCAN+rVV10 single point with band energies, 4 runs (cell with vacuum): from 25 s (44 atoms, 16 k-points, bands at 38 k-points) to 43 s (44 atoms, 16 k-points, bands at 24 k-points) on 16 vCPUs, summing to 2.2 min.", "r²SCAN+rVV10 single point with band energies, 2 runs (11 atoms, bands at 1 k-point): 12 s (50 k-points) and 13 s (75 k-points) on 4 vCPUs (Intel Xeon).", "HSE06 single point with band energies (11 atoms, 75 k-points, bands at 4 k-points): 14 s on 16 vCPUs (AMD EPYC).", "HSE06 single point, 3 runs (33 atoms, cell with vacuum): from 23 s to 82 s (both of those: 9 k-points) on 16 vCPUs, summing to 3.1 min.", "Together these used 6.8 vCPU-hours.", "These runs were for 4 cuts of its faces together."]}}